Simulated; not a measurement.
{"subject": "A step of wet etching: the Si–H bond of Si(GeH₃)F₂–H, attacked in water by F⁻, with 3 further water molecules", "context": "The cluster is a free molecule that stands for one site of SiGe, with no lattice to hold it. The etchant is met in ammonium fluoride and buffered HF. Clusters and etchants are crossed systematically, so this needn't be a workable etch, and one step's rate isn't a film's etch rate.", "cluster_smiles": "F[Si:1](F)([GeH3])[H:2]", "etchant_smiles": "[F-:3]", "numbered_atoms": "1 is the centre, 2 leaves it, and 3 or an atom like it attacks. Protons on N, O, S and halogens are free to move, so the names are of the starting forms.", "total_charge": -1, "method": {"search": "A learned potential (OrbMol-v2), with a correction for the solvent that we fitted to DFT, searched at random for the complexes, intermediates and saddles, with protons passing directly or by way of the other molecules. It kept only paths on which the named etchant breaks the named bond, though a water may bind the centre too, and which leave the cluster's other bonds whole. So an attack by another of the molecules, on another bond or on a capping group may be faster. Most of that search ran on a quicker network that we taught to copy the potential, which then refined the lowest. All structures are closed shells, so no path by way of radicals, or of the solid's own electrons and holes, was searched.", "structures_and_vibrations": "B3LYP-D4 in PySCF, in a C-PCM continuum of water with SMD's radii (but at least 2 Å for metals), then converged the lowest candidates, followed each saddle downhill to both its ends by relaxations in short steps, and gave the vibrations, by differences of its forces. Its basis is def2-SVP on H to F, and def2-TZVP on heavier atoms without the main groups' f functions, with diffuse functions on N, chalcogens and halogens. Every structure, vibration and energy here is from DFT or beyond. ", "energies": "Final energies are single points by PySCF, in the def2-TZVPD basis with density fitting, in SMD's continuum of water at 25 °C, with SMD18's radii for Br and I and at least 2 Å for each metal. Elements past Kr have def2's scalar-relativistic core potentials, and there is no other relativity, no spin–orbit coupling and no counterpoise correction. The second continuum is C-PCM, with 1.2 times the van der Waals radii (1.32 Å for H, and at least 2.4 Å for metals) and no surface tensions. The values in a vacuum are on the same structures. There most ions with two or more negative charges don't bind their last electrons, which only the basis holds in. CCSD(T) is a composite estimate of its basis limit in a vacuum, with ωB97M-V's solvation energy added: Hartree–Fock in quadruple zeta, MP2's correlation extrapolated from triple and quadruple zeta (both by PySCF), and Psi4's DLPNO-CCSD(T) less its local MP2 in triple zeta, with its normal cut-offs, but for a tight one on pairs and looser ones on triples. The bases are jun-cc-pV(n+d)Z for H, B to F and Al to Cl, cc-pwCVnZ for the d block, and aug-cc-pwCVnZ less its highest diffuse shell for the heavier p block, with core potentials from Cu on. The d block's outer cores and the heavier p block's d shells are correlated, and other cores are frozen. On 14 small reactions of ours, the local approximation was 0.014 eV (0.6% of their mean size) from canonical CCSD(T) on average, and at most 0.04 eV (3%), and bound every complex a little too weakly.", "charges_and_bond_orders": "Charges, Wiberg's bond orders (both in intrinsic atomic orbitals) and frontier levels are ωB97M-V's in SMD. Atoms are numbered by their lines in that point's own structure, and angles are in degrees.", "free_energies": "A free energy adds to each method's energy the zero-point and thermal terms of a rigid rotor and harmonic oscillator, with Grimme's free-rotor entropy for soft modes, at 1 mol/L. Each state is the lowest arrangement that was found for it, with no symmetry number or entropy of conformers, so values are for one bond. Changes of conformer and of hydrogen bonds, the moves of protons away from an intermediate's centre or within the reactants' and products' complexes, and a metal's uptake of water are all taken to be fast.", "barriers_and_rates": "The barrier is the largest rise in free energy along the path, from the separate reactants, their complex, or any intermediate that is reached before that rise's top. B3LYP-D4, with estimated thermal terms, judges which minima off the path are so reached. But where such a minimum seemed deep enough to raise the barrier, and its way in lay within about 30 kJ/mol of that top, ωB97M-V at 25 °C settles it for all methods. Every method's barrier is along the path that is lowest by ωB97M-V, which needn't be its own lowest. Rates are Eyring's, with no tunnelling or recrossing. The continuum is that of pure water at 25 °C at every temperature, which is a rough stand-in for a hot or concentrated bath, and its own entropy is counted in the energy. Bringing molecules together costs a gas's entropy here, so a barrier from the separate reactants probably grows too fast with temperature, by roughly 15 kJ/mol in 100 K, and these rates give no reliable activation energy."}, "known_errors": "These calculations missed their check against measurements, in every method. On 31 measured rates of molecules in water, ωB97M-V's barriers are 13 kJ/mol (17%) off on average, which is over a hundredfold in rate. It orders 49 of 53 clearly different pairs of molecules' rates rightly, but its differences are about as far off as the measured ones are large. Against 19 etch rates of Si, Ge and their compounds, each taken as one site's barrier, it's 27 kJ/mol (30%) off, and orders only 16 of 21 clear pairs rightly, so it doesn't predict selectivities. Its 22 activation energies are 30 kJ/mol (51%) too low on average. No molecule tested an oxidation, fluoride's attack on Si, or any bond of Si or Ge but Si–O, and nothing tested HfO₂, ZrO₂, a low-k film or any III–V compound but AlN. For Si–Si and Si–H bonds, ωB97M-V's barriers are 4 kJ/mol (5%) off on average against five etch rates of silicon, in baths with no oxidant. In our own tests, three new searches in place of the one, with an earlier and less thorough way of following them up, moved 102 barriers by 4 kJ/mol (6%) on average, 13 of them by over 10, and by at most 26. Converging and vibrating the structures again in a triple-zeta basis on every atom moved 21 smaller cases' barriers by 1.2 kJ/mol (1.4%) on average, and by at most 4. The forces leave out the grid's response. Adding it, on a finer grid, moved 34 structures' free energies by 0.3 kJ/mol on average (0.4% of a typical barrier), and by at most 3.", "separate_reactants": {"about": "The zero of every level is the cluster alone at 1 mol/L, and the etchant together with its waters at 1 mol/L, each in the continuum.", "cluster": {"centre": "Si2", "centre's_charge": 1.38, "centre's_neighbours": [{"atoms": "Si2–H5", "group": "H, which leaves", "length_ang": 1.476, "bond_order": 0.88, "charge": -0.18}, {"atoms": "Si2–F1", "group": "F", "length_ang": 1.622, "bond_order": 0.63, "charge": -0.59, "hydrogen_bonds_accepted": 0, "angle_from_the_leaving_atom": 106}, {"atoms": "Si2–F3", "group": "F", "length_ang": 1.622, "bond_order": 0.63, "charge": -0.59, "hydrogen_bonds_accepted": 0, "angle_from_the_leaving_atom": 106}, {"atoms": "Si2–Ge4", "group": "GeH₃", "length_ang": 2.385, "bond_order": 0.95, "charge": 0.19, "angle_from_the_leaving_atom": 119}], "highest_filled_eV": -10.286, "lowest_empty_eV": 1.073}, "etchant_with_its_waters": {"molecules": "F⁻ + 3 H₂O", "highest_filled_eV": -11.043, "imaginary_modes_counted_as_real_per_cm": ["44i"]}}, "mechanism": "associative: the centre takes a new group, and the bond breaks afterwards", "lowest_path_found": [{"point": "held point 1", "what": "No lower saddle was found for this part, in which Si2–F6 forms. In its place this is the structure relaxed with Si2–F6 held apart, from which DFT falls to the bonded side when it's let go.", "force_left_on_that_bond_eV_per_ang": 0.09, "free_energy_at_25_C_kJ_per_mol": {"ωB97M-V": 33.0, "PBE0-D3(BJ)": 35.0, "r²SCAN-D4": 31.1, "LC-ωPBE-D3(BJ)": 34.3, "CCSD(T)": 35.9, "ωB97M-V in C-PCM": 40.5}, "energy_without_thermal_terms_by_ωB97M-V_kJ_per_mol": -25.8, "centre": "Si2", "centre's_charge": 1.36, "centre's_neighbours": [{"atoms": "Si2–H5", "group": "H, which leaves", "length_ang": 1.472, "bond_order": 0.88, "charge": -0.18}, {"atoms": "Si2–F1", "group": "F", "length_ang": 1.627, "bond_order": 0.62, "charge": -0.59, "hydrogen_bonds_accepted": 0, "angle_from_the_leaving_atom": 105}, {"atoms": "Si2–F3", "group": "F", "length_ang": 1.621, "bond_order": 0.63, "charge": -0.58, "hydrogen_bonds_accepted": 0, "angle_from_the_leaving_atom": 108}, {"atoms": "Si2–Ge4", "group": "GeH₃", "length_ang": 2.385, "bond_order": 0.95, "charge": 0.18, "angle_from_the_leaving_atom": 121}, {"atoms": "Si2–F6", "group": "F", "length_ang": 3.277, "bond_order": 0, "charge": -0.69, "hydrogen_bonds_accepted": 3, "angle_from_the_leaving_atom": 66}]}, {"point": "intermediate 1", "what": "an adduct", "molecules": "GeSiH₄F₃⁻ + 3 H₂O", "free_energy_at_25_C_kJ_per_mol": {"ωB97M-V": -12.8, "PBE0-D3(BJ)": -7.1, "r²SCAN-D4": -12.4, "LC-ωPBE-D3(BJ)": -5.8, "CCSD(T)": -7.8, "ωB97M-V in C-PCM": -18.9}, "energy_without_thermal_terms_by_ωB97M-V_kJ_per_mol": -82.3, "centre": "Si2", "centre's_charge": 1.4, "centre's_neighbours": [{"atoms": "Si2–H5", "group": "H, which leaves", "length_ang": 1.482, "bond_order": 0.86, "charge": -0.22}, {"atoms": "Si2–F1", "group": "F", "length_ang": 1.667, "bond_order": 0.56, "charge": -0.59, "hydrogen_bonds_accepted": 1, "angle_from_the_leaving_atom": 115}, {"atoms": "Si2–F3", "group": "F", "length_ang": 1.767, "bond_order": 0.43, "charge": -0.64, "hydrogen_bonds_accepted": 1, "angle_from_the_leaving_atom": 89}, {"atoms": "Si2–Ge4", "group": "GeH₃", "length_ang": 2.399, "bond_order": 0.9, "charge": 0.11, "angle_from_the_leaving_atom": 127}, {"atoms": "Si2–F6", "group": "F", "length_ang": 1.73, "bond_order": 0.47, "charge": -0.67, "hydrogen_bonds_accepted": 0, "angle_from_the_leaving_atom": 91}]}, {"point": "saddle 1", "what": "Between the two ends of its descents, Si2–O9 forms and Si2–F6 breaks.", "unstable_mode_per_cm": "33i", "that_mode_mostly_changes": ["Si2–O9", "Si2–F6"], "free_energy_at_25_C_kJ_per_mol": {"ωB97M-V": 49.5, "PBE0-D3(BJ)": 56.9, "r²SCAN-D4": 46.3, "LC-ωPBE-D3(BJ)": 56.2, "CCSD(T)": 58.2, "ωB97M-V in C-PCM": 46.8}, "energy_without_thermal_terms_by_ωB97M-V_kJ_per_mol": -14.1, "centre": "Si2", "centre's_charge": 1.35, "centre's_neighbours": [{"atoms": "Si2–H5", "group": "H, which leaves", "length_ang": 1.483, "bond_order": 0.86, "charge": -0.2}, {"atoms": "Si2–F1", "group": "F", "length_ang": 1.617, "bond_order": 0.63, "charge": -0.58, "hydrogen_bonds_accepted": 0, "angle_from_the_leaving_atom": 103}, {"atoms": "Si2–F3", "group": "F", "length_ang": 1.628, "bond_order": 0.62, "charge": -0.59, "hydrogen_bonds_accepted": 0, "angle_from_the_leaving_atom": 104}, {"atoms": "Si2–Ge4", "group": "GeH₃", "length_ang": 2.38, "bond_order": 0.94, "charge": 0.21, "angle_from_the_leaving_atom": 113}, {"atoms": "Si2–F6", "group": "F", "length_ang": 2.87, "bond_order": 0.05, "charge": -0.72, "hydrogen_bonds_accepted": 2, "angle_from_the_leaving_atom": 173}, {"atoms": "Si2–O9", "group": "OH₂", "length_ang": 3.295, "bond_order": 0.03, "charge": -0.83, "hydrogen_bonds_accepted": 0, "angle_from_the_leaving_atom": 88}]}, {"point": "intermediate 2", "what": "an adduct", "molecules": "GeSiH₆OF₂ + F⁻ + 2 H₂O", "free_energy_at_25_C_kJ_per_mol": {"ωB97M-V": 25.1, "PBE0-D3(BJ)": 23.8, "r²SCAN-D4": 18.2, "LC-ωPBE-D3(BJ)": 26.7, "CCSD(T)": 33.2, "ωB97M-V in C-PCM": 11.5}, "energy_without_thermal_terms_by_ωB97M-V_kJ_per_mol": -44.1, "centre": "Si2", "centre's_charge": 1.35, "centre's_neighbours": [{"atoms": "Si2–H5", "group": "H, which leaves", "length_ang": 1.479, "bond_order": 0.86, "charge": -0.22}, {"atoms": "Si2–F1", "group": "F", "length_ang": 1.718, "bond_order": 0.48, "charge": -0.66, "hydrogen_bonds_accepted": 0, "angle_from_the_leaving_atom": 92}, {"atoms": "Si2–F3", "group": "F", "length_ang": 1.655, "bond_order": 0.58, "charge": -0.61, "hydrogen_bonds_accepted": 0, "angle_from_the_leaving_atom": 116}, {"atoms": "Si2–Ge4", "group": "GeH₃", "length_ang": 2.395, "bond_order": 0.91, "charge": 0.13, "angle_from_the_leaving_atom": 127}, {"atoms": "Si2–O9", "group": "OH₂", "length_ang": 1.898, "bond_order": 0.43, "charge": -0.76, "hydrogen_bonds_accepted": 0, "angle_from_the_leaving_atom": 86}]}, {"point": "saddle 2", "what": "Between the two ends of its descents, Si2–F6 forms.", "unstable_mode_per_cm": "135i", "that_mode_mostly_changes": ["Si2–F6"], "free_energy_at_25_C_kJ_per_mol": {"ωB97M-V": 58.1, "PBE0-D3(BJ)": 67.4, "r²SCAN-D4": 54.3, "LC-ωPBE-D3(BJ)": 68.0, "CCSD(T)": 72.5, "ωB97M-V in C-PCM": 51.1}, "energy_without_thermal_terms_by_ωB97M-V_kJ_per_mol": -13.9, "centre": "Si2", "centre's_charge": 1.33, "centre's_neighbours": [{"atoms": "Si2–H5", "group": "H, which leaves", "length_ang": 1.487, "bond_order": 0.84, "charge": -0.24}, {"atoms": "Si2–F1", "group": "F", "length_ang": 1.653, "bond_order": 0.57, "charge": -0.61, "hydrogen_bonds_accepted": 0, "angle_from_the_leaving_atom": 100}, {"atoms": "Si2–F3", "group": "F", "length_ang": 1.683, "bond_order": 0.53, "charge": -0.63, "hydrogen_bonds_accepted": 0, "angle_from_the_leaving_atom": 99}, {"atoms": "Si2–Ge4", "group": "GeH₃", "length_ang": 2.389, "bond_order": 0.91, "charge": 0.17, "angle_from_the_leaving_atom": 108}, {"atoms": "Si2–F6", "group": "F", "length_ang": 2.408, "bond_order": 0.14, "charge": -0.68, "hydrogen_bonds_accepted": 2, "angle_from_the_leaving_atom": 173}, {"atoms": "Si2–O9", "group": "OH₂", "length_ang": 2.146, "bond_order": 0.29, "charge": -0.72, "hydrogen_bonds_accepted": 0, "angle_from_the_leaving_atom": 86}], "other_imaginary_modes_counted_as_real_per_cm": ["7i"]}, {"point": "intermediate 3", "what": "an adduct", "molecules": "GeSiH₆OF₃⁻ + 2 H₂O", "free_energy_at_25_C_kJ_per_mol": {"ωB97M-V": 10.5, "PBE0-D3(BJ)": 22.8, "r²SCAN-D4": 12.9, "LC-ωPBE-D3(BJ)": 21.0, "CCSD(T)": 22.0, "ωB97M-V in C-PCM": 2.5}, "energy_without_thermal_terms_by_ωB97M-V_kJ_per_mol": -56.3, "centre": "Si2", "centre's_charge": 1.44, "centre's_neighbours": [{"atoms": "Si2–H5", "group": "H, which leaves", "length_ang": 1.497, "bond_order": 0.78, "charge": -0.29}, {"atoms": "Si2–F1", "group": "F", "length_ang": 1.714, "bond_order": 0.48, "charge": -0.66, "hydrogen_bonds_accepted": 0, "angle_from_the_leaving_atom": 95}, {"atoms": "Si2–F3", "group": "F", "length_ang": 1.741, "bond_order": 0.46, "charge": -0.67, "hydrogen_bonds_accepted": 0, "angle_from_the_leaving_atom": 90}, {"atoms": "Si2–Ge4", "group": "GeH₃", "length_ang": 2.453, "bond_order": 0.77, "charge": 0.03, "angle_from_the_leaving_atom": 172}, {"atoms": "Si2–F6", "group": "F", "length_ang": 1.74, "bond_order": 0.46, "charge": -0.67, "hydrogen_bonds_accepted": 0, "angle_from_the_leaving_atom": 91}, {"atoms": "Si2–O9", "group": "OH₂", "length_ang": 2.063, "bond_order": 0.32, "charge": -0.72, "hydrogen_bonds_accepted": 0, "angle_from_the_leaving_atom": 85}], "imaginary_modes_counted_as_real_per_cm": ["73i"]}, {"point": "saddle 3", "what": "Between the two ends of its descents, Si2–H5 breaks, H15 moves from O8 to O7, H16 moves from O7 to H5 and H18 moves from O9 to O8.", "unstable_mode_per_cm": "737i", "that_mode_mostly_changes": ["H5–H16", "O7–H16"], "free_energy_at_25_C_kJ_per_mol": {"ωB97M-V": 68.3, "PBE0-D3(BJ)": 64.4, "r²SCAN-D4": 42.7, "LC-ωPBE-D3(BJ)": 76.2, "CCSD(T)": 83.7, "ωB97M-V in C-PCM": 61.0}, "energy_without_thermal_terms_by_ωB97M-V_kJ_per_mol": 1.6, "centre": "Si2", "centre's_charge": 1.59, "centre's_neighbours": [{"atoms": "Si2–H5", "group": "H, which leaves", "length_ang": 1.646, "bond_order": 0.45, "charge": -0.3}, {"atoms": "Si2–F1", "group": "F", "length_ang": 1.72, "bond_order": 0.47, "charge": -0.66, "hydrogen_bonds_accepted": 0, "angle_from_the_leaving_atom": 90}, {"atoms": "Si2–F3", "group": "F", "length_ang": 1.711, "bond_order": 0.49, "charge": -0.65, "hydrogen_bonds_accepted": 0, "angle_from_the_leaving_atom": 176}, {"atoms": "Si2–Ge4", "group": "GeH₃", "length_ang": 2.477, "bond_order": 0.75, "charge": 0.02, "angle_from_the_leaving_atom": 85}, {"atoms": "Si2–F6", "group": "F", "length_ang": 1.731, "bond_order": 0.47, "charge": -0.66, "hydrogen_bonds_accepted": 0, "angle_from_the_leaving_atom": 86}, {"atoms": "Si2–O9", "group": "OH", "length_ang": 1.763, "bond_order": 0.55, "charge": -0.89, "hydrogen_bonds_accepted": 1, "angle_from_the_leaving_atom": 91}], "other_changing_bonds": [{"atoms": "H5–H16", "length_ang": 1.069, "bond_order": 0.3}, {"atoms": "O7–H15", "length_ang": 1.039, "bond_order": 0.63}, {"atoms": "O7–H16", "length_ang": 1.156, "bond_order": 0.49}, {"atoms": "O8–H15", "length_ang": 1.512, "bond_order": 0.2}]}, {"point": "the products' complex", "molecules": "GeSiH₄OF₃⁻ + H₂ + 2 H₂O", "free_energy_at_25_C_kJ_per_mol": {"ωB97M-V": -106.2, "PBE0-D3(BJ)": -90.9, "r²SCAN-D4": -108.8, "LC-ωPBE-D3(BJ)": -95.2, "CCSD(T)": -102.7, "ωB97M-V in C-PCM": -116.7}, "energy_without_thermal_terms_by_ωB97M-V_kJ_per_mol": -152.9, "centre": "Si2", "centre's_charge": 1.68, "centre's_neighbours": [{"atoms": "Si2–H5", "group": "H₂, which leaves", "length_ang": 3.82, "bond_order": 0, "charge": 0.0}, {"atoms": "Si2–F1", "group": "F", "length_ang": 1.65, "bond_order": 0.59, "charge": -0.61, "hydrogen_bonds_accepted": 0}, {"atoms": "Si2–F3", "group": "F", "length_ang": 1.722, "bond_order": 0.49, "charge": -0.66, "hydrogen_bonds_accepted": 0}, {"atoms": "Si2–Ge4", "group": "GeH₃", "length_ang": 2.395, "bond_order": 0.86, "charge": 0.1}, {"atoms": "Si2–F6", "group": "F", "length_ang": 1.745, "bond_order": 0.45, "charge": -0.63, "hydrogen_bonds_accepted": 1}, {"atoms": "Si2–O9", "group": "OH", "length_ang": 1.679, "bond_order": 0.7, "charge": -0.89, "hydrogen_bonds_accepted": 1}], "imaginary_modes_counted_as_real_per_cm": ["36i"]}], "barrier": {"at_25_C_kJ_per_mol": {"ωB97M-V": 81.1, "PBE0-D3(BJ)": 74.5, "r²SCAN-D4": 66.6, "LC-ωPBE-D3(BJ)": 82.0, "CCSD(T)": 91.5, "ωB97M-V in C-PCM": 80.0}, "range_over_the_methods_kJ_per_mol": 24.9, "that_range_as_percent_of_ωB97M-V's_barrier": 31, "by_ωB97M-V_it_runs": "from intermediate 1 to saddle 3", "its_parts_by_ωB97M-V_kJ_per_mol": {"energy_in_a_vacuum": 138.2, "the_continuum": -54.3, "zero_point_energy": -10.6, "thermal_enthalpy": -6.9, "minus_T_times_entropy": 14.6}, "the_same_rise_by_the_structures'_B3LYP-D4_kJ_per_mol": 86.2}, "rates": [{"celsius": 25, "barrier_by_ωB97M-V_kJ_per_mol": 81.1, "log10_of_the_rate_per_second_with_1_mol_per_L_of_etchant": {"ωB97M-V": -1.4, "PBE0-D3(BJ)": -0.3, "r²SCAN-D4": 1.1, "LC-ωPBE-D3(BJ)": -1.6, "CCSD(T)": -3.2, "ωB97M-V in C-PCM": -1.2}, "log10_of_the_dilute_rate_constant_from_the_separate_reactants_by_ωB97M-V_L_per_mol_s": 0.8}, {"celsius": 80, "barrier_by_ωB97M-V_kJ_per_mol": 83.4, "log10_of_the_rate_per_second_with_1_mol_per_L_of_etchant": {"ωB97M-V": 0.5, "PBE0-D3(BJ)": 1.3, "r²SCAN-D4": 2.9, "LC-ωPBE-D3(BJ)": -0.3, "CCSD(T)": -1.4, "ωB97M-V in C-PCM": 0.7}}], "no_reactants'_complex": "By ωB97M-V at 25 °C, the lowest that was found lies above both the separate reactants and a saddle or held point that leads on from it, so it's left out, and the path starts from the separate reactants.", "another_path": {"mechanism": "associative: the centre takes a new group, and the bond breaks afterwards", "points": [{"point": "held point 2", "what": "No lower saddle was found for this part, in which Si2–O8 forms and H16 moves from O8 to F6. In its place this is the structure relaxed with Si2–O8 held apart, from which DFT falls to the bonded side when it's let go.", "force_left_on_that_bond_eV_per_ang": 0.03, "free_energy_at_25_C_kJ_per_mol": {"ωB97M-V": 45.7, "PBE0-D3(BJ)": 49.5, "r²SCAN-D4": 44.6, "LC-ωPBE-D3(BJ)": 49.5, "CCSD(T)": 54.2, "ωB97M-V in C-PCM": 36.9}, "energy_without_thermal_terms_by_ωB97M-V_kJ_per_mol": -20.5, "centre": "Si2", "centre's_charge": 1.34, "centre's_neighbours": [{"atoms": "Si2–H5", "group": "H, which leaves", "length_ang": 1.469, "bond_order": 0.88, "charge": -0.18}, {"atoms": "Si2–F1", "group": "F", "length_ang": 1.645, "bond_order": 0.58, "charge": -0.61, "hydrogen_bonds_accepted": 0, "angle_from_the_leaving_atom": 103}, {"atoms": "Si2–F3", "group": "F", "length_ang": 1.63, "bond_order": 0.61, "charge": -0.59, "hydrogen_bonds_accepted": 0, "angle_from_the_leaving_atom": 109}, {"atoms": "Si2–Ge4", "group": "GeH₃", "length_ang": 2.379, "bond_order": 0.94, "charge": 0.18, "angle_from_the_leaving_atom": 124}, {"atoms": "Si2–O8", "group": "OH₂", "length_ang": 3.369, "bond_order": 0, "charge": -0.86, "hydrogen_bonds_accepted": 0, "angle_from_the_leaving_atom": 69}]}, {"point": "intermediate 4", "what": "an adduct", "molecules": "GeSiH₅OF₂⁻ + HF + 2 H₂O", "free_energy_at_25_C_kJ_per_mol": {"ωB97M-V": 9.3, "PBE0-D3(BJ)": 9.1, "r²SCAN-D4": 5.3, "LC-ωPBE-D3(BJ)": 11.9, "CCSD(T)": 17.2, "ωB97M-V in C-PCM": -3.8}, "energy_without_thermal_terms_by_ωB97M-V_kJ_per_mol": -61.6, "centre": "Si2", "centre's_charge": 1.36, "centre's_neighbours": [{"atoms": "Si2–H5", "group": "H, which leaves", "length_ang": 1.485, "bond_order": 0.85, "charge": -0.23}, {"atoms": "Si2–F1", "group": "F", "length_ang": 1.771, "bond_order": 0.42, "charge": -0.64, "hydrogen_bonds_accepted": 1, "angle_from_the_leaving_atom": 89}, {"atoms": "Si2–F3", "group": "F", "length_ang": 1.753, "bond_order": 0.45, "charge": -0.67, "hydrogen_bonds_accepted": 0, "angle_from_the_leaving_atom": 90}, {"atoms": "Si2–Ge4", "group": "GeH₃", "length_ang": 2.402, "bond_order": 0.88, "charge": 0.1, "angle_from_the_leaving_atom": 124}, {"atoms": "Si2–O9", "group": "OH", "length_ang": 1.7, "bond_order": 0.67, "charge": -0.88, "hydrogen_bonds_accepted": 1, "angle_from_the_leaving_atom": 119}]}, {"point": "saddle 4", "what": "Between the two ends of its descents, Si2–F6 forms and H14 moves from F6 to O8.", "unstable_mode_per_cm": "171i", "that_mode_mostly_changes": ["F6–H14", "Si2–F6", "O8–H14"], "free_energy_at_25_C_kJ_per_mol": {"ωB97M-V": 66.1, "PBE0-D3(BJ)": 73.1, "r²SCAN-D4": 58.9, "LC-ωPBE-D3(BJ)": 75.2, "CCSD(T)": 85.1, "ωB97M-V in C-PCM": 67.0}, "energy_without_thermal_terms_by_ωB97M-V_kJ_per_mol": -6.3, "centre": "Si2", "centre's_charge": 1.4, "centre's_neighbours": [{"atoms": "Si2–H5", "group": "H, which leaves", "length_ang": 1.498, "bond_order": 0.79, "charge": -0.28}, {"atoms": "Si2–F1", "group": "F", "length_ang": 1.797, "bond_order": 0.41, "charge": -0.63, "hydrogen_bonds_accepted": 1, "angle_from_the_leaving_atom": 88}, {"atoms": "Si2–F3", "group": "F", "length_ang": 1.717, "bond_order": 0.48, "charge": -0.66, "hydrogen_bonds_accepted": 0, "angle_from_the_leaving_atom": 95}, {"atoms": "Si2–Ge4", "group": "GeH₃", "length_ang": 2.447, "bond_order": 0.78, "charge": 0.05, "angle_from_the_leaving_atom": 170}, {"atoms": "Si2–F6", "group": "F", "length_ang": 2.063, "bond_order": 0.26, "charge": -0.6, "hydrogen_bonds_accepted": 1, "angle_from_the_leaving_atom": 83}, {"atoms": "Si2–O9", "group": "OH", "length_ang": 1.754, "bond_order": 0.59, "charge": -0.97, "hydrogen_bonds_accepted": 0, "angle_from_the_leaving_atom": 94}], "other_changing_bonds": [{"atoms": "F6–H14", "length_ang": 1.252, "bond_order": 0.31}, {"atoms": "O8–H14", "length_ang": 1.116, "bond_order": 0.51}]}, {"point": "intermediate 5", "what": "an adduct", "molecules": "GeSiH₅OF₃²⁻ + H₃O⁺ + H₂O", "free_energy_at_25_C_kJ_per_mol": {"ωB97M-V": 65.2, "PBE0-D3(BJ)": 72.9, "r²SCAN-D4": 58.1, "LC-ωPBE-D3(BJ)": 74.9, "CCSD(T)": 84.3, "ωB97M-V in C-PCM": 69.5}, "energy_without_thermal_terms_by_ωB97M-V_kJ_per_mol": -8.8, "centre": "Si2", "centre's_charge": 1.42, "centre's_neighbours": [{"atoms": "Si2–H5", "group": "H, which leaves", "length_ang": 1.504, "bond_order": 0.78, "charge": -0.29}, {"atoms": "Si2–F1", "group": "F", "length_ang": 1.912, "bond_order": 0.33, "charge": -0.6, "hydrogen_bonds_accepted": 1, "angle_from_the_leaving_atom": 86}, {"atoms": "Si2–F3", "group": "F", "length_ang": 1.744, "bond_order": 0.45, "charge": -0.67, "hydrogen_bonds_accepted": 0, "angle_from_the_leaving_atom": 92}, {"atoms": "Si2–Ge4", "group": "GeH₃", "length_ang": 2.46, "bond_order": 0.75, "charge": 0.03, "angle_from_the_leaving_atom": 174}, {"atoms": "Si2–F6", "group": "F", "length_ang": 1.808, "bond_order": 0.4, "charge": -0.64, "hydrogen_bonds_accepted": 1, "angle_from_the_leaving_atom": 89}, {"atoms": "Si2–O9", "group": "OH", "length_ang": 1.756, "bond_order": 0.59, "charge": -0.97, "hydrogen_bonds_accepted": 0, "angle_from_the_leaving_atom": 96}]}, {"point": "saddle 5", "what": "Between the two ends of its descents, Si2–H5 breaks and H14 moves from O7 to H5.", "unstable_mode_per_cm": "626i", "that_mode_mostly_changes": ["H5–H14", "O7–H14"], "free_energy_at_25_C_kJ_per_mol": {"ωB97M-V": 71.3, "PBE0-D3(BJ)": 69.8, "r²SCAN-D4": 48.0, "LC-ωPBE-D3(BJ)": 81.2, "CCSD(T)": 86.2, "ωB97M-V in C-PCM": 70.4}, "energy_without_thermal_terms_by_ωB97M-V_kJ_per_mol": 7.3, "centre": "Si2", "centre's_charge": 1.59, "centre's_neighbours": [{"atoms": "Si2–H5", "group": "H, which leaves", "length_ang": 1.632, "bond_order": 0.47, "charge": -0.29}, {"atoms": "Si2–F1", "group": "F", "length_ang": 1.776, "bond_order": 0.42, "charge": -0.63, "hydrogen_bonds_accepted": 1, "angle_from_the_leaving_atom": 88}, {"atoms": "Si2–F3", "group": "F", "length_ang": 1.714, "bond_order": 0.48, "charge": -0.66, "hydrogen_bonds_accepted": 0, "angle_from_the_leaving_atom": 87}, {"atoms": "Si2–Ge4", "group": "GeH₃", "length_ang": 2.482, "bond_order": 0.72, "charge": -0.01, "angle_from_the_leaving_atom": 85}, {"atoms": "Si2–F6", "group": "F", "length_ang": 1.715, "bond_order": 0.49, "charge": -0.66, "hydrogen_bonds_accepted": 0, "angle_from_the_leaving_atom": 87}, {"atoms": "Si2–O9", "group": "OH", "length_ang": 1.735, "bond_order": 0.6, "charge": -0.95, "hydrogen_bonds_accepted": 0, "angle_from_the_leaving_atom": 179}], "other_changing_bonds": [{"atoms": "H5–H14", "length_ang": 1.075, "bond_order": 0.29}, {"atoms": "O7–H14", "length_ang": 1.15, "bond_order": 0.5}]}, "the products' complex"], "barrier_at_25_C_kJ_per_mol": {"ωB97M-V": 84.1, "PBE0-D3(BJ)": 80.2, "r²SCAN-D4": 71.3, "LC-ωPBE-D3(BJ)": 87.0, "CCSD(T)": 94.0, "ωB97M-V in C-PCM": 89.3}}, "net_reaction": {"about": "That bond's reaction with the neutral reagent, between separate molecules in the continuum with no explicit water, each at 1 mol/L but for water, which is pure. Against eight measured equilibria, ωB97M-V's net reactions are 28 kJ/mol (109%) too favourable for the four in which HF replaces a borate's OH, and 6 (47%) off on average for the rest. Against the NBS tables (Wagman et al., J. Phys. Chem. Ref. Data 11, Suppl. 2, 1982), ωB97M-V in SMD hydrates a lone HF 14 kJ/mol (43%) too weakly, and a water 4 kJ/mol (16%) too strongly, which by itself makes the side with HF too high.", "smiles": "F + F[SiH](F)[GeH3] >> F[Si](F)(F)[GeH3] + [H][H]", "free_energy_at_25_C_kJ_per_mol": {"ωB97M-V": -121.8, "PBE0-D3(BJ)": -112.4, "r²SCAN-D4": -128.9, "LC-ωPBE-D3(BJ)": -115.3, "CCSD(T)": -121.1, "ωB97M-V in C-PCM": -124.8}, "energy_without_thermal_terms_by_ωB97M-V_kJ_per_mol": -118.0}, "other_saddles_or_held_points": {"about": "These are the structures' own B3LYP-D4 energies, with no thermal terms, above the separate reactants. None is on the paths above.", "list": [{"between": ["intermediate 4", "intermediate 1"], "is_a_saddle": true, "energy_kJ_per_mol": 4.3, "changing_bonds_ang": ["Si–F 2.11", "F–H 1.22", "O–H 1.52", "O–H 1.14", "O–H 1.04"]}, {"between": ["the products' complex", "intermediate 1"], "is_a_saddle": true, "energy_kJ_per_mol": 49.4, "changing_bonds_ang": ["Si–H 2.09", "H–H 0.90", "O–H 1.43"]}]}, "starts_in_the_search": 8191, "series": ["Si–H, with F or GeH₃ on the centre, in which what changes is the number of GeH₃ groups on the centre", "Si(GeH₃)–H, with H or F on the centre, in which what changes is the number of F groups on the centre", "Si(GeH₃)F₂–H with each etchant"], "structures_ang": {"the separate cluster": ["F -2.198 0.396 0.421", "Si -0.675 0.909 0.205", "F -0.264 1.556 1.635", "Ge 0.748 -0.937 -0.296", "H -0.744 2.029 -0.755", "H 2.191 -0.422 -0.421", "H 0.292 -1.558 -1.626", "H 0.650 -1.973 0.837"], "held point 1": ["F 0.057 -3.366 -0.278", "Si -0.074 -1.745 -0.205", "F 0.011 -1.300 -1.761", "Ge 1.807 -0.945 1.024", "H -1.446 -1.483 0.261", "F -0.919 1.421 -0.209", "O -2.840 0.653 -1.767", "O -1.066 0.949 2.332", "O 1.200 1.956 -1.600", "H 3.075 -1.552 0.396", "H 1.675 -1.434 2.477", "H 1.897 0.586 0.999", "H -2.465 -0.048 -2.319", "H -2.089 0.934 -1.170", "H -0.984 1.134 1.354", "H -0.160 1.002 2.668", "H 0.395 1.741 -1.049", "H 1.926 1.496 -1.154"], "intermediate 1": ["F -0.483 -1.003 -1.896", "Si -0.584 -1.904 -0.497", "F -1.940 -0.888 0.004", "Ge 0.724 -1.203 1.387", "H -1.507 -3.062 -0.562", "F 0.738 -2.882 -1.037", "O -1.784 1.796 0.329", "O 0.885 2.397 0.134", "O 1.426 1.094 -2.270", "H 1.081 -2.415 2.285", "H 2.077 -0.600 0.938", "H 0.048 -0.158 2.305", "H -2.149 1.997 1.204", "H -1.868 0.821 0.237", "H -0.074 2.184 0.257", "H 1.338 1.904 0.835", "H 0.804 0.348 -2.231", "H 1.270 1.573 -1.423"], "saddle 1": ["F -1.271 -0.075 1.081", "Si -1.444 -0.564 -0.451", "F -1.517 -2.186 -0.338", "Ge 0.141 0.016 -2.129", "H -2.830 -0.156 -0.785", "F 1.268 -1.039 0.358", "O 0.724 -2.697 2.232", "O 1.386 1.367 1.216", "O -0.715 2.629 -0.094", "H 0.791 -1.275 -2.663", "H 1.221 1.016 -1.709", "H -0.665 0.645 -3.294", "H -0.241 -2.710 2.310", "H 1.366 0.416 0.881", "H 2.241 1.719 0.928", "H 0.036 2.203 0.386", "H -1.404 2.735 0.578", "H 0.913 -2.044 1.493"], "intermediate 2": ["F -3.127 0.810 1.491", "Si -1.498 0.676 0.962", "F -1.599 -0.975 0.941", "Ge -1.941 1.827 -1.091", "H -0.988 1.276 2.214", "F 1.842 -0.464 2.030", "O 2.542 -2.285 0.314", "O 1.118 -0.977 -1.620", "O 0.326 0.537 0.456", "H -1.102 1.287 -2.272", "H -3.429 1.756 -1.508", "H -1.590 3.328 -0.954", "H 2.339 -1.607 1.021", "H 0.420 -1.556 -1.963", "H 0.991 0.121 1.188", "H 1.660 -1.547 -1.016", "H 0.532 0.041 -0.386", "H 3.502 -2.249 0.192"], "saddle 2": ["F 1.704 0.820 0.966", "Si 1.254 -0.364 -0.096", "F 1.864 0.453 -1.435", "Ge -0.526 -1.470 -1.242", "H 2.354 -1.344 0.109", "F -0.605 1.166 -0.129", "O 0.394 3.062 -1.597", "O -1.708 0.379 2.021", "O 0.373 -1.228 1.661", "H -0.107 -2.921 -1.627", "H -1.835 -1.617 -0.435", "H -0.888 -0.770 -2.574", "H -0.027 2.369 -1.019", "H -1.389 0.779 1.156", "H -0.454 -0.722 1.920", "H -2.559 -0.037 1.816", "H 1.188 2.611 -1.924", "H 0.966 -1.166 2.428"], "intermediate 3": ["F 2.307 1.559 -1.330", "Si 1.136 0.867 -0.288", "F 0.837 2.372 0.533", "Ge -0.709 1.432 -1.803", "H 2.116 0.478 0.776", "F 1.285 -0.702 -1.025", "O -2.023 -1.624 -0.298", "O 0.940 -1.372 2.970", "O -0.268 0.029 0.969", "H -0.942 0.478 -3.021", "H -2.134 1.529 -1.168", "H -0.546 2.830 -2.485", "H -2.522 -1.063 -0.913", "H 1.887 -1.158 2.935", "H 0.903 -2.329 2.815", "H -1.536 -2.237 -0.872", "H -0.898 -0.590 0.515", "H 0.168 -0.500 1.688"], "saddle 3": ["F -0.539 -0.068 1.357", "Si -0.656 0.856 -0.090", "F -1.498 2.118 0.702", "Ge -2.778 -0.296 -0.644", "H 0.048 -0.378 -0.920", "F -0.677 1.714 -1.594", "O 1.737 -1.698 -0.320", "O 2.868 0.028 1.149", "O 0.926 1.539 0.281", "H -3.984 -0.128 0.347", "H -3.443 0.044 -2.023", "H -2.641 -1.857 -0.728", "H 1.363 -2.441 0.186", "H 2.773 -0.120 2.102", "H 2.275 -1.108 0.344", "H 0.850 -1.022 -0.625", "H 1.231 2.129 -0.422", "H 2.144 0.688 0.896"], "the products' complex": ["F 1.269 -2.807 -0.801", "Si 0.810 -1.229 -0.657", "F 1.584 -0.874 -2.154", "Ge -1.323 -0.526 -1.489", "H 0.566 2.439 -1.698", "F 0.043 -1.635 0.856", "O -1.476 0.023 2.416", "O 0.940 1.528 2.162", "O 1.878 -0.250 0.192", "H -2.308 -1.719 -1.566", "H -1.284 0.108 -2.899", "H -1.989 0.509 -0.551", "H -2.132 0.418 1.821", "H 0.064 1.131 2.349", "H -1.007 -0.629 1.854", "H 0.526 2.387 -0.940", "H 1.313 0.930 1.479", "H 2.526 0.194 -0.375"], "held point 2": ["F -3.111 -0.070 0.034", "Si -1.662 0.210 -0.693", "F -2.198 0.916 -2.062", "Ge -0.530 1.741 0.734", "H -1.183 -1.145 -0.997", "F 1.347 -2.159 1.081", "O 2.402 -0.970 -0.861", "O -0.880 -1.465 2.123", "O 0.544 0.641 -1.954", "H 0.879 1.227 1.070", "H -1.315 1.941 2.047", "H -0.405 3.105 0.026", "H 1.987 -1.444 -0.060", "H -0.685 -0.740 2.733", "H 0.416 0.331 -2.864", "H 0.008 -1.714 1.722", "H 1.250 0.048 -1.575", "H 3.139 -0.454 -0.502"], "intermediate 4": ["F 0.333 1.931 0.210", "Si 1.615 0.828 -0.318", "F 2.892 -0.241 -0.865", "Ge 1.227 -0.634 1.548", "H 2.568 1.966 -0.290", "F -1.799 -2.727 -0.886", "O -2.182 1.209 0.855", "O -1.825 -0.350 -1.369", "O 0.724 0.549 -1.739", "H 2.485 -0.781 2.443", "H 0.896 -2.073 1.072", "H 0.074 -0.219 2.497", "H -1.261 1.528 0.718", "H -1.799 -1.731 -1.077", "H -0.905 -0.033 -1.563", "H -2.081 0.156 -0.556", "H -2.137 0.680 1.666", "H 1.174 -0.058 -2.347"], "saddle 4": ["F 0.889 1.367 0.308", "Si -0.018 0.475 1.579", "F -0.660 1.952 2.175", "Ge -1.832 0.165 -0.034", "H 1.229 0.517 2.409", "F 0.873 -1.200 0.769", "O 1.050 0.900 -2.275", "O 1.217 -1.537 -1.549", "O -0.871 -0.578 2.694", "H -1.935 1.252 -1.153", "H -1.841 -1.168 -0.846", "H -3.261 0.192 0.601", "H 0.945 1.204 -1.338", "H 1.067 -1.394 -0.452", "H 2.117 -1.874 -1.703", "H 1.165 -0.591 -1.958", "H 0.201 1.095 -2.703", "H -0.334 -0.777 3.475"], "intermediate 5": ["F 1.317 1.091 0.386", "Si -0.126 0.545 1.515", "F -0.366 2.242 1.833", "Ge -1.618 0.729 -0.432", "H 0.906 0.446 2.604", "F 0.305 -1.140 1.017", "O 1.859 0.103 -1.770", "O 0.597 -2.021 -1.416", "O -1.477 0.006 2.498", "H -1.034 1.397 -1.721", "H -2.213 -0.607 -0.995", "H -2.908 1.580 -0.177", "H 1.653 0.556 -0.842", "H 0.388 -1.791 -0.471", "H 1.351 -0.824 -1.731", "H -0.256 -2.011 -1.878", "H 2.815 -0.077 -1.816", "H -1.194 -0.224 3.395"], "saddle 5": ["F -1.112 0.470 0.238", "Si -0.375 -0.722 -0.853", "F 0.434 -1.874 -1.831", "Ge 0.306 1.151 -2.332", "H 1.052 -0.460 -0.107", "F -0.667 -1.916 0.343", "O 1.627 -0.479 2.041", "O -0.626 0.416 2.849", "O -1.873 -0.999 -1.683", "H 0.772 0.787 -3.786", "H -0.785 2.245 -2.612", "H 1.509 2.021 -1.817", "H 1.753 -1.400 2.332", "H 1.334 -0.510 0.930", "H -2.580 -0.434 -1.344", "H 0.776 -0.125 2.501", "H -0.600 1.315 3.215", "H -0.944 0.513 1.918"]}, "run_times": ["search by a learned potential (OrbMol-v2) plus a model of solvation, 2 runs (10 to 18 atoms): 170 to 838 s each on 16 vCPUs (AMD EPYC, Intel Xeon).", "convergence of saddles, with the descents to their ends, by B3LYP-D4 in C-PCM water, in PySCF, 12 runs (18 atoms): 216 to 951 s each on 8 vCPUs (AMD EPYC, Intel Xeon).", "relaxation of the lowest candidates by B3LYP-D4 in C-PCM water, in PySCF, 8 runs (18 atoms): 81 to 622 s each on 8 vCPUs (AMD EPYC).", "vibrations by B3LYP-D4 in C-PCM water, in PySCF, 14 runs (18 atoms): 208 to 349 s each on 16 vCPUs (AMD EPYC, Intel Xeon).", "def2-TZVPD single points in PySCF, in four functionals in SMD water, and in ωB97M-V also in C-PCM and a vacuum, 23 runs (2 to 18 atoms): 5 to 564 s each on 4 vCPUs (AMD EPYC, Intel Xeon).", "search by a learned potential (OrbMol-v2) plus a model of solvation, 4 runs (2 to 8 atoms): 11 to 22 s each on 4 vCPUs (AMD EPYC).", "relaxation of the lowest candidates by B3LYP-D4 in C-PCM water, in PySCF, 5 runs (2 to 10 atoms): 12 to 149 s each on 4 vCPUs (AMD EPYC, Intel Xeon).", "vibrations by B3LYP-D4 in C-PCM water, in PySCF, 5 runs (2 to 10 atoms): 4 to 96 s each on 4 vCPUs (AMD EPYC, Intel Xeon)."]}